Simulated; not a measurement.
{"formula": "Rb2(OH)I", "space_group": "P2_1/m", "property": "electric field gradients and quadrupole couplings", "method": {"name": "r²SCAN+rVV10", "program": "dft", "known_error": "In our tests on 74 crystals, 83 quadrupole couplings of various elements lay typically 10% from the measured ones, and within 25% four times in five, though small ones can be far off."}, "notes": ["The gradients are for atoms at rest. Vzz is the tensor's principal value of largest size. A coupling is the size of eQVzz/h, for the isotope's tabulated quadrupole moment Q (Stone, IAEA, INDC(NDS)-0833, 2021). A site's number counts its element's sites in the structure's order.", "Spin–orbit coupling is left out, which can move the gradients at and beside I. In our tests it moved some heavy elements' by next to nothing, and Bi's in Bi₂Se₃ by over half.", "Our tests had no ²H. Where water or a CH₃, NH₃ or NH₄ group turns, a measured coupling is an average, and can be far smaller.", "The remaining notes are on the crystal's structure and ground state.", "The gap in r²SCAN+rVV10 is typically 20 to 30% too narrow, by our tests."], "values": {"sites": {"Rb1": {"Vzz_1e21_V_per_m2": 4.2, "asymmetry": 0.6, "isotope": "87Rb", "quadrupole_coupling_size_MHz": 13.5, "highest_NQR_line_MHz": 7.16}, "Rb2": {"Vzz_1e21_V_per_m2": 0.96, "asymmetry": 0.11, "isotope": "87Rb", "quadrupole_coupling_size_MHz": 3.09, "highest_NQR_line_MHz": 1.55}, "O": {"Vzz_1e21_V_per_m2": 14.2, "asymmetry": 0.04, "isotope": "17O", "quadrupole_coupling_size_MHz": 8.77, "highest_NQR_line_MHz": 2.63}, "H": {"Vzz_1e21_V_per_m2": 4.56, "asymmetry": 0.0, "isotope": "2H", "quadrupole_coupling_size_MHz": 0.315, "highest_NQR_line_MHz": 0.236}, "I": {"Vzz_1e21_V_per_m2": -6.05, "asymmetry": 0.12, "Vzz_axis": "along b", "isotope": "127I", "quadrupole_coupling_size_MHz": 101, "highest_NQR_line_MHz": 30.1}}}, "structure": {"cell": {"a": 7.313, "b": 4.483, "c": 9.294, "beta": 108.93}, "sites": [["Rb", "2e", 0.1975, 0.25, 0.369], ["Rb", "2e", 0.2048, 0.25, 0.9702], ["O", "2e", 0.8209, 0.25, 0.8337], ["H", "2e", 0.6813, 0.25, 0.7957], ["I", "2e", 0.6703, 0.25, 0.2998]], "relaxed_in": "r²SCAN+rVV10", "starting_structure": "a calculated one, made by putting other elements into a structure from the Materials Project or the Crystallography Open Database and relaxing it with the learned potential PET-OMat"}, "ground_state": {"method": "r²SCAN+rVV10", "program": "dft", "energy_above_hull_meV_per_atom": 6, "magnetic_order": "none"}, "notes_on_the_results": {"notes": ["By Löwdin's projections, I's p orbital along the axis of Vzz holds 1.92 electrons, and the two across it 1.90 each on average. These counts move charge from anions to cations, so they compare only between sites with like neighbours, and to about 0.03 electron. In our tests an imbalance of under 0.2 electron followed the gradient poorly."]}, "run_times": {"this_property": ["r²SCAN+rVV10 single point with electric field gradients (10 atoms, 140 k-points): 8 s on 16 vCPUs (AMD EPYC).", "r²SCAN+rVV10 single point (10 atoms, 140 k-points): 7 s on 16 vCPUs (AMD EPYC).", "Together these used 4.0 vCPU-minutes."]}}